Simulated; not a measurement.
{"formula": "KLiMnO2", "space_group": "C2/m", "property": "orbital make-up of the electronic states", "method": {"name": "r²SCAN+U (U = 1.7 eV on Mn), with Löwdin's projections of the states", "program": "our DFT code", "known_error": "In our tests on eleven compounds of Cr to Ni, VASP's U, which acts on other orbitals than our DFT code's, gave the d states 1 to 9 points more of the valence edge, in one made the lowest empty state another band's, and moved the d states' centre up by up to 0.4 eV and the anion's p down by up to 0.6 in the five where those were compared, while another choice of orbitals often changes a share by 10 to 60% of itself."}, "notes": ["Our DFT code projects the states on free atoms' orbitals, made orthogonal by Löwdin's method, and our own script averages over energy, so counts and shares are approximate.", "A shell's centre is the mean energy of the middle 80% of its filled states, over all its element's atoms, and its marks are the means around their 10% and 90% points. Its count includes its share of the bonds, so a formally empty shell has one too.", "What a shell has below the lowest energy that is counted, as in the 2s bands of N, O and F, is left out, so its count can be short.", "Energies are from the valence-band top, and states are counted down to −12 eV, or −17 for K 3p. A shell may have gaps between its marks, so its centre is a mean and needn't be a level. Weight in a distant band can pull a mark far out, and the centre too.", "The U lowers the filled states of the shell that it acts on and raises the empty ones, so these figures depend on its size.", "The shares of the highest filled and the lowest empty state are means over any states that are degenerate with them. Those within 0.3 eV can differ, since a flatter band nearby can outweigh that state.", "The remaining notes are on the crystal's structure and ground state.", "In our tests on oxides of divalent Mn or Ni, the gap in r²SCAN with a U was mostly too narrow, by up to 1.8 eV.", "r²SCAN+U can choose the wrong magnetic order, or give one to a crystal that really has none."], "caution": "Some of these results are doubtful; see the notes after them.", "values": {"filled_shells": {"K 3p": {"electrons_per_atom": 5.9, "centre_eV": -13.71, "lower_mark_eV": -14.1, "upper_mark_eV": -13.4}, "Mn 3d": {"electrons_per_atom": 5.2, "centre_eV": -2.34, "lower_mark_eV": -4.1, "upper_mark_eV": -0.2}, "O 2p": {"electrons_per_atom": 5.3, "centre_eV": -2.61, "lower_mark_eV": -4.1, "upper_mark_eV": -0.5}}, "shares_within_0.3_eV_of_the_valence_band_top_percent": {"O 2p": 49, "Mn 3d": 47, "the rest": 4}, "shares_within_0.3_eV_of_the_conduction_band_bottom_percent": {"O 2p": 7, "Mn 3d": 4, "the rest": 90}, "shares_of_the_highest_filled_state_percent": {"Mn 3d": 49, "O 2p": 47, "the rest": 4}, "shares_of_the_lowest_empty_state_percent": {"O 2p": 4, "Mn 3d": 3, "the rest": 92}}, "structure": {"cell": {"a": 11.075, "b": 3.377, "c": 8.339, "beta": 120.73}, "sites": [["K", "4i", 0.1586, 0, 0.1313], ["Li", "4i", 0.3375, 0, 0.5547], ["Mn", "4i", 0.0447, 0, 0.6832], ["O", "4i", 0.1626, 0, 0.5586], ["O", "4i", 0.4685, 0, 0.1935]], "relaxed_in": "r²SCAN+U (U = 1.7 eV on Mn)", "starting_structure": "a calculated one from the Materials Project"}, "ground_state": {"method": "r²SCAN+U", "program": "our DFT code", "energy_above_hull_meV_per_atom": 0, "magnetic_order": "antiferromagnetic"}, "notes_on_the_results": {"notes": ["The highest energy at which K 3p holds most of the states is −13.35 eV, and the next band begins 8.80 eV above that.", "The rest of the states lies in shells that aren't named, such as most elements' outer s, or in no orbital, as between the atoms. At the conduction-band bottom it is so large that the named shells are a poor description. Most metals' empty p shells aren't projected on, so their neighbours' counts and shares take in part of that weight.", "The remaining notes are on the crystal's structure and ground state.", "Learned potentials relaxed some other structures of this formula and put them higher, and DFT didn't calculate them, so one may still be lower."]}, "run_times": {"this_property": ["Our DFT code, r²SCAN+U single point with density of states (20 atoms, 80 k-points, 720-point k-mesh for the density of states, spin-polarised): 55 s on 16 vCPUs (AMD EPYC)."]}}